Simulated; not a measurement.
{"formula": "CoPO4", "space_group": "C222_1", "property": "effective masses", "method": {"name": "r²SCAN+U without spin–orbit coupling or phonons, as the bare bands' conductivity masses, averaged over each edge's carriers at 300 K", "program": "The DFT code and BoltzTraP2 26.3.1"}, "notes": ["A carrier's mass is the harmonic mean over directions.", "The distance to the next band is the least at one k-point, among the states within 0.1 eV of the edge.", "The moments are held in their order, which a real crystal may have lost at 300 K. Another order, even of nearly the same energy, can halve or double a heavy mass.", "These masses can depend strongly on the U, and with the same U two codes differed by a quarter in one of our tests. Real carriers in such a crystal may hop as small polarons, which are left out.", "Coordinates of k are in the reciprocal axes of the conventional cell.", "The remaining notes are on the crystal's structure and ground state.", "In our tests on oxides, the gap in r²SCAN with a U missed measured ones by 0.5 eV on average, and was about as often too wide as too narrow.", "r²SCAN+U can choose the wrong magnetic order, or give one to a crystal that really has none."], "caution": "Some of these results are doubtful; see the notes after them.", "structure": {"cell": {"a": 7.188, "b": 7.348, "c": 6.531}, "sites": [["Co", "4a", 0.1803, 0, 0], ["P", "4b", 0, 0.3132, 0.25], ["O", "8c", 0.0268, 0.1952, 0.0575], ["O", "8c", 0.1717, 0.4343, 0.2813]], "relaxed_in": "r²SCAN+U (U = 2.3 eV on Co)", "starting_structure": "a calculated one from the Open Quantum Materials Database"}, "values": {"electron_mass_mₑ": 12, "electron_masses_by_direction_mₑ": {"along b": 8.4, "along a": 9.3, "along c": 30}, "electron_density_of_states_mass_mₑ": 11, "effective_density_of_conduction_states_at_300_K_per_cm3": 9.2e+20, "conduction_bottom_at": "zone-boundary point k = (0, 1, 0.5)", "distance_to_the_next_conduction_band_of_its_spin_eV": 0.62, "hole_mass_mₑ": 3.3, "hole_masses_by_direction_mₑ": {"along a": 2.7, "along c": 3.1, "along b": 4.5}, "hole_density_of_states_mass_mₑ": 4.5, "effective_density_of_valence_states_at_300_K_per_cm3": 2.4e+20, "valence_top_at": "near k = (0, 0.81, 0.36)", "distance_to_the_next_valence_band_of_its_spin_eV": 0.07}, "ground_state": {"method": "r²SCAN+U", "program": "dft", "energy_above_hull_meV_per_atom": 67, "magnetic_order": "antiferromagnetic"}, "notes_on_the_results": {"notes": ["The conduction band comes within 0.02 eV of its bottom at a point near k = (0, 0.83, 0.38) too.", "The valence band comes within 0.02 eV of its top at a point near k = (0, 0.83, 0.38) too.", "The gap of these bands, 1.53 eV, is well under HSE06's, 2.97, but HSE06 can overstate the gaps of such compounds, so either may be the nearer.", "The remaining notes are on the crystal's structure and ground state.", "Another structure of this formula, one from the Materials Project in space group Cmcm, lies 52 meV per atom below the crystal.", "Another structure of this formula, one from the Materials Project in space group Pnma, lies 45 meV per atom below the crystal."], "on_the_method": {"known_error": "We have no test on magnets or on bands as narrow as its electrons' and holes', whose masses depend strongly on the functional and the U, and whose real carriers often hop as small polarons."}}, "run_times": {"this_property": ["r²SCAN+U single point with band energies, 6 runs (12 atoms, 216 k-points, spin-polarised): from 18 s (bands at 104 k-points) to 63 s (bands at 320 k-points) on 16 vCPUs, summing to 3.5 min.", "BoltzTraP2, band interpolation and Boltzmann transport (12 atoms, 10 bands, 451 irreducible k-points): 9 s on 4 vCPUs (AMD EPYC).", "Together these used 57 vCPU-minutes."]}}